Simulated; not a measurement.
{"material": "amorphous SiO₂/largely crystalline HfO₂ with an oxide layer of 75% Lu and 25% Sc", "family": "dipole layers between amorphous silica and largely crystalline hafnia", "design": {"dopant": "Sc", "codopant": "Lu", "share": 75}, "added_cations_1e14_per_cm2": {"Lu": 5.44, "Sc": 1.81}, "method": "Learned potentials made this structure. NEP89 quenched the two films, and PET-MAD relaxed them, and then, with every mass set to 25 u, melted the middle of the stack at 5000 K, held it at 3200 K for 4.5 ps, cooled it to 1400 K in 9 ps and then to 100 K, and relaxed it. r²SCAN at 500 eV (PAW, Γ point, dipole correction) then relaxed it for up to 12 steps, towards 0.12 eV/Å. Atoms tagged 0 stayed where the potentials put them, and those tagged 2 moved as one body. The undoped stacks' and crystalline oxides' values were calculated beforehand in the DFT code, with the same PAW files. A threshold shift is the vacuum step of a blank, which is the same stack with a layer of HfO₂, less this stack's.", "check_against_measurements": "This method missed its check: for six elements, differences between mean shifts were 0.32 V off, where 0.25 was allowed and predicting no change gives 0.44. That supports a large change's direction, and not its size. The other quantities are unchecked. No measured shift was compared for Lu. Measured with Sc alone, in other stacks: −0.05 V for a whole film of its oxide, with fixed charge taken out (Adachi et al., ECS Transactions 11(4), 157, 2007).", "limits": "There is no silicon channel, gate metal or fixed charge, and the layer was put at the interface by hand. The potentials have no explicit long-range electrostatics. PET-MAD's energies favour large dipoles more than r²SCAN's do, so it probably exaggerates differences between layers. The slab's free faces can set its gap. The melt's height is fixed by an assumed volume for each oxide, which the added thickness mostly repeats.", "note": "This is one small glass. Its step scatters from glass to glass by 0.6 to 1.2 V, depending on the layer, so only the mean of many is a prediction. A state's shares are as the DFT code divides it among the atoms, and another division would give other shares.", "zero_of_the_shifts": "The blank only adds HfO₂ to HfO₂, which should shift nothing, yet its vacuum step lies 0.26 ± 0.05 V from that of the stack with no layer, for an unknown cause. So the zero of these shifts is unsure by about that much, and those from the blank were mostly more negative than the measured ones. This layer's mean shift is negative from the blank and positive from the stack with no layer, so the calculation doesn't show which way it moves a threshold.", "threshold_shift_of_all_cells_V": {"mean": -0.256, "standard_error": 0.078, "cells": 124, "mean_from_the_stack_with_no_layer": 0.012}, "r2SCAN": {"vacuum_step_hafnia_less_silica_eV": -1.853, "slab_gap_eV": 3.844, "highest_filled_state_shares": {"O": 0.94, "Si": 0.01, "Hf": 0.02, "Lu": 0.03, "Sc": 0.01}, "lowest_empty_state_shares": {"O": 0.4, "Si": 0.0, "Hf": 0.59, "Lu": 0.01, "Sc": 0.0}, "threshold_shift_V": 1.119, "largest_force_left_eV_per_angstrom": 0.069, "dopants": {"Lu": {"effective_coordination_number": 4.82, "oxygen_bond_angstrom": 2.185, "share_of_its_oxygens_on_Si": 0.35, "share_of_its_oxygens_on_Hf": 0.65}, "Sc": {"effective_coordination_number": 4.83, "oxygen_bond_angstrom": 2.07, "share_of_its_oxygens_on_Si": 0.64, "share_of_its_oxygens_on_Hf": 0.36}}, "Si_O_Si_bridges": 43, "oxygens_on_one_Si": 10, "O_O_bonds": 0}, "structure_from_the_learned_potentials": {"cell_angstrom": [10.5, 10.5, 29.0], "elements": "O O Si O O O O O O O Si O O O Si Si O O Si Si O O Si Si O O Si O Si Si O Si Si Si Si Si O Si Si O Si O Si O O O O O Si O O O O O O Si O O O O O O O Si O O Si O O O O O O Hf Hf Hf O O O Hf O O O O O Hf O O O Hf Hf Hf O O O Hf O O O O O Hf O O O O O O O Hf O O O O Hf O Hf O O Hf Hf O O O Hf O O O O O Hf O Hf Hf Hf Hf O Hf O O O Hf O Hf O O O O Lu Sc Lu O Lu O O Sc O O O Lu O Lu O Lu", "tags": "10100010110100101111011010000011100011111111101011110000100000100001011122112221211122111112122221211212212122121111121221112222222111121112222111111111111111111111", "positions_angstrom": [[8.641, 8.65, 10.096], [10.096, 2.97, 6.118], [1.103, 9.835, 11.363], [10.276, 7.886, 8.241], [8.275, 9.634, 7.597], [0.673, 5.413, 7.359], [8.18, 4.637, 10.435], [6.567, 9.819, 5.452], [1.178, 6.317, 9.816], [1.158, 0.739, 12.174], [7.968, 6.648, 6.466], [2.963, 6.276, 11.894], [10.433, 0.871, 7.662], [6.603, 4.826, 8.459], [3.359, 7.833, 12.382], [10.237, 1.318, 6.107], [4.625, 3.314, 13.067], [8.251, 0.132, 11.69], [7.035, 0.726, 10.792], [1.892, 5.382, 10.926], [8.426, 7.992, 5.611], [3.483, 1.934, 11.107], [5.964, 4.29, 12.813], [3.906, 7.888, 8.017], [4.898, 8.182, 11.953], [9.047, 0.356, 5.483], [1.273, 0.52, 8.493], [5.052, 3.951, 6.637], [8.095, 9.594, 5.985], [8.754, 8.41, 8.549], [5.806, 4.63, 11.189], [5.556, 8.351, 10.48], [3.1, 2.678, 9.742], [2.573, 0.771, 5.953], [4.541, 2.48, 7.088], [5.128, 10.182, 6.118], [10.343, 9.038, 11.965], [0.738, 1.604, 13.47], [8.749, 9.071, 11.666], [7.947, 8.117, 12.632], [6.715, 5.345, 10.044], [0.938, 4.834, 12.105], [4.507, 1.808, 12.349], [2.729, 4.229, 10.108], [9.81, 2.794, 10.979], [2.347, 10.496, 7.389], [1.737, 2.863, 13.806], [4.578, 6.407, 7.868], [8.785, 3.142, 9.833], [9.734, 2.212, 13.565], [6.416, 6.961, 10.197], [7.661, 1.894, 9.756], [7.896, 7.128, 8.036], [5.435, 1.147, 6.8], [3.135, 2.264, 6.292], [9.962, 4.317, 7.08], [6.272, 9.826, 10.242], [4.354, 2.448, 8.694], [2.32, 7.533, 7.778], [6.473, 6.124, 6.109], [8.878, 5.3, 6.356], [1.109, 0.936, 5.272], [4.248, 8.379, 9.502], [0.96, 6.769, 8.253], [9.624, 3.639, 8.527], [4.681, 8.892, 7.003], [5.628, 5.337, 7.26], [1.824, 1.936, 9.084], [3.78, 10.468, 5.194], [1.095, 0.686, 14.82], [4.04, 0.692, 13.367], [1.004, 10.057, 9.754], [5.72, 5.688, 21.796], [6.975, 2.186, 23.377], [8.57, 4.148, 18.348], [5.657, 2.21, 19.723], [8.444, 5.69, 21.982], [5.721, 2.186, 21.795], [5.683, 0.437, 23.752], [3.207, 4.056, 18.051], [5.682, 7.442, 23.751], [9.526, 2.315, 18.261], [7.434, 0.851, 16.309], [6.955, 3.7, 19.455], [0.428, 3.938, 23.744], [9.56, 7.438, 22.27], [9.825, 4.05, 20.142], [9.946, 5.683, 17.939], [4.621, 5.559, 18.087], [9.961, 5.511, 15.636], [8.769, 7.516, 18.052], [6.977, 9.184, 23.377], [4.416, 2.221, 18.188], [3.196, 2.189, 21.991], [5.724, 9.183, 21.794], [9.558, 3.938, 22.269], [0.429, 0.437, 23.744], [4.023, 0.187, 16.247], [8.445, 9.187, 21.983], [4.508, 3.95, 20.185], [7.322, 3.468, 13.227], [4.308, 7.441, 22.282], [7.815, 4.139, 16.555], [8.125, 7.436, 23.8], [2.87, 3.938, 23.804], [2.066, 5.778, 18.05], [5.682, 3.94, 23.752], [2.863, 3.883, 16.09], [8.123, 3.938, 23.796], [1.72, 9.187, 23.377], [7.509, 6.136, 18.876], [0.428, 7.438, 23.744], [4.74, 9.3, 18.138], [9.807, 7.431, 20.014], [5.801, 5.539, 19.672], [1.886, 7.461, 19.977], [0.583, 2.174, 19.626], [0.471, 5.682, 21.788], [4.924, 7.452, 20.057], [1.722, 5.686, 23.376], [6.977, 5.688, 23.377], [2.137, 9.222, 18.037], [7.255, 8.969, 18.139], [6.121, 8.565, 15.274], [9.558, 0.439, 22.271], [3.193, 9.19, 21.991], [2.869, 0.439, 23.806], [3.194, 5.69, 21.99], [0.468, 2.186, 21.789], [8.124, 0.437, 23.799], [4.309, 0.439, 22.282], [1.83, 0.493, 19.868], [5.937, 9.956, 16.484], [0.742, 9.196, 19.638], [5.928, 9.357, 19.714], [4.31, 3.94, 22.28], [8.682, 7.127, 16.099], [3.202, 0.43, 18.31], [6.95, 0.653, 19.474], [0.47, 9.183, 21.789], [8.441, 2.187, 21.983], [1.722, 2.188, 23.376], [2.868, 7.438, 23.804], [0.755, 5.716, 19.629], [9.944, 9.188, 18.049], [5.962, 1.483, 11.713], [4.502, 0.368, 20.128], [10.206, 3.495, 15.874], [2.944, 10.016, 14.583], [9.455, 4.036, 12.451], [8.642, 0.386, 18.195], [1.194, 5.924, 14.97], [2.563, 4.83, 13.936], [1.802, 3.843, 19.6], [3.171, 7.999, 13.958], [1.405, 2.526, 15.908], [1.803, 1.921, 17.797], [8.957, 5.422, 13.951], [5.776, 5.617, 13.694], [7.265, 7.045, 14.257], [9.814, 0.397, 20.12], [8.194, 2.656, 15.111], [2.407, 8.946, 11.66], [3.318, 7.444, 18.403]]}, "structure_after_r2SCAN": {"cell_angstrom": [10.5, 10.5, 29.0], "elements": "O O Si O O O O O O O Si O O O Si Si O O Si Si O O Si Si O O Si O Si Si O Si Si Si Si Si O Si Si O Si O Si O O O O O Si O O O O O O Si O O O O O O O Si O O Si O O O O O O Hf Hf Hf O O O Hf O O O O O Hf O O O Hf Hf Hf O O O Hf O O O O O Hf O O O O O O O Hf O O O O Hf O Hf O O Hf Hf O O O Hf O O O O O Hf O Hf Hf Hf Hf O Hf O O O Hf O Hf O O O O Lu Sc Lu O Lu O O Sc O O O Lu O Lu O Lu", "tags": "10100010110100101111011010000011100011111111101011110000100000100001011122112221211122111112122221211212212122121111121221112222222111121112222111111111111111111111", "positions_angstrom": [[8.671, 8.633, 10.099], [10.096, 2.97, 6.118], [1.15, 9.837, 11.34], [10.276, 7.886, 8.241], [8.275, 9.634, 7.597], [0.673, 5.413, 7.359], [8.21, 4.636, 10.417], [6.567, 9.819, 5.452], [1.181, 6.336, 9.813], [1.228, 0.766, 12.096], [7.968, 6.648, 6.466], [3.047, 6.304, 11.803], [10.433, 0.871, 7.662], [6.603, 4.826, 8.459], [3.438, 7.844, 12.334], [10.237, 1.318, 6.107], [4.726, 3.283, 13.064], [8.28, 0.136, 11.656], [7.071, 0.713, 10.738], [1.952, 5.401, 10.873], [8.426, 7.992, 5.611], [3.502, 1.988, 11.109], [6.043, 4.272, 12.787], [3.906, 7.888, 8.017], [4.971, 8.21, 11.926], [9.047, 0.356, 5.483], [1.273, 0.52, 8.493], [5.052, 3.951, 6.637], [8.095, 9.594, 5.985], [8.754, 8.41, 8.549], [5.841, 4.621, 11.176], [5.6, 8.353, 10.441], [3.104, 2.687, 9.728], [2.573, 0.771, 5.953], [4.541, 2.48, 7.088], [5.128, 10.182, 6.118], [10.392, 9.058, 11.968], [0.885, 1.666, 13.382], [8.802, 9.084, 11.653], [8.003, 8.128, 12.62], [6.743, 5.343, 10.031], [1.02, 4.838, 12.052], [4.561, 1.806, 12.304], [2.767, 4.256, 10.037], [9.832, 2.767, 10.934], [2.347, 10.496, 7.389], [1.92, 2.899, 13.693], [4.578, 6.407, 7.868], [8.788, 3.125, 9.812], [9.896, 2.299, 13.5], [6.449, 6.956, 10.181], [7.682, 1.88, 9.702], [7.896, 7.128, 8.036], [5.435, 1.147, 6.8], [3.135, 2.264, 6.292], [9.962, 4.317, 7.08], [6.318, 9.818, 10.179], [4.354, 2.448, 8.694], [2.32, 7.533, 7.778], [6.473, 6.124, 6.109], [8.878, 5.3, 6.356], [1.109, 0.936, 5.272], [4.266, 8.376, 9.499], [0.96, 6.769, 8.253], [9.624, 3.639, 8.527], [4.681, 8.892, 7.003], [5.628, 5.337, 7.26], [1.823, 1.93, 9.098], [3.78, 10.468, 5.194], [1.229, 0.758, 14.74], [4.109, 0.657, 13.291], [1.028, 10.024, 9.732], [5.956, 5.793, 21.617], [7.21, 2.291, 23.198], [8.798, 4.252, 18.195], [5.877, 2.311, 19.544], [8.679, 5.795, 21.803], [5.956, 2.292, 21.616], [5.918, 0.542, 23.573], [3.439, 4.156, 17.892], [5.917, 7.548, 23.572], [9.733, 2.403, 18.101], [7.618, 0.937, 16.177], [7.165, 3.797, 19.265], [0.664, 4.044, 23.564], [9.795, 7.543, 22.091], [10.053, 4.156, 19.968], [10.175, 5.792, 17.771], [4.866, 5.651, 17.9], [10.14, 5.59, 15.495], [8.982, 7.613, 17.891], [7.213, 9.29, 23.198], [4.647, 2.312, 18.002], [3.431, 2.294, 21.812], [5.959, 9.288, 21.615], [9.793, 4.043, 22.09], [0.664, 0.543, 23.565], [4.182, 0.272, 16.103], [8.68, 9.292, 21.804], [4.725, 4.05, 20.002], [7.418, 3.481, 13.166], [4.543, 7.546, 22.102], [8.01, 4.265, 16.421], [8.36, 7.542, 23.621], [3.105, 4.044, 23.624], [2.3, 5.874, 17.89], [5.917, 4.046, 23.573], [3.079, 3.97, 15.942], [8.358, 4.043, 23.617], [1.956, 9.292, 23.198], [7.751, 6.23, 18.743], [0.663, 7.543, 23.565], [4.954, 9.41, 17.978], [10.034, 7.541, 19.847], [6.029, 5.636, 19.489], [2.11, 7.565, 19.809], [0.801, 2.27, 19.446], [0.707, 5.787, 21.608], [5.144, 7.552, 19.888], [1.957, 5.791, 23.197], [7.212, 5.793, 23.198], [2.356, 9.318, 17.857], [7.47, 9.055, 17.998], [6.256, 8.602, 15.192], [9.794, 0.544, 22.092], [3.428, 9.296, 21.812], [3.104, 0.544, 23.627], [3.429, 5.795, 21.811], [0.703, 2.291, 21.61], [8.36, 0.542, 23.62], [4.545, 0.544, 22.104], [2.045, 0.585, 19.701], [6.102, 10.051, 16.321], [0.96, 9.292, 19.456], [6.145, 9.464, 19.546], [4.545, 4.046, 22.101], [8.862, 7.214, 15.954], [3.416, 0.538, 18.149], [7.165, 0.754, 19.321], [0.706, 9.289, 21.61], [8.677, 2.292, 21.804], [1.958, 2.293, 23.196], [3.103, 7.544, 23.626], [0.986, 5.814, 19.452], [10.167, 9.278, 17.864], [6.001, 1.481, 11.649], [4.717, 0.476, 19.956], [10.405, 3.597, 15.78], [3.021, 10.0, 14.523], [9.568, 4.087, 12.349], [8.844, 0.466, 18.035], [1.361, 5.971, 14.813], [2.783, 4.873, 13.844], [2.024, 3.943, 19.436], [3.275, 7.963, 13.916], [1.595, 2.618, 15.776], [2.026, 2.036, 17.66], [9.065, 5.445, 13.856], [5.82, 5.593, 13.674], [7.369, 7.007, 14.222], [10.031, 0.489, 19.947], [8.364, 2.735, 15.017], [2.462, 8.968, 11.668], [3.553, 7.543, 18.25]]}, "run_times": ["melt and quench of 2 cells with the learned potential PET-MAD, 64 runs (164 atoms): 2,024 to 5,140 s each on 4 vCPUs (AMD EPYC, Intel Xeon).", "r²SCAN relaxation, 128 runs (164 atoms): 130 to 1,020 s each on 16 vCPUs (AMD EPYC, Intel Xeon).", "HSE06 single point, 4 runs (164 atoms): 425 to 596 s each on 16 vCPUs (AMD EPYC)."]}